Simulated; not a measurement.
{"formula": "Li(H2SeO3)(HSeO3)", "space_group": "Pc", "property": "lattice thermal conductivity", "of": {"temperature_K": 300}, "method": {"name": "the phonons' Boltzmann equation with three-phonon, four-phonon and isotope scattering, and wave-like tunnelling between branches, on forces from r²SCAN", "program": "The DFT code, phono3py 4.13 and FourPhonon 1.3, with our own scripts for the force constants", "known_error": "In our tests near 300 K, some in PBEsol, crystals that were too anharmonic for this method or had imaginary modes came out at 0.3 to 4 times the measured value."}, "notes": ["An element's sites are numbered in the order in which the structure lists them.", "Wavevectors q are in the reciprocal axes of the conventional cell.", "The remaining notes are on the crystal's structure and ground state.", "The gap in r²SCAN is typically 20 to 30% too narrow, by our tests."], "caution": "Some of these results are doubtful; see the notes after them.", "structure": {"cell": {"a": 5.46, "b": 7.935, "c": 7.137, "beta": 122.91}, "sites": [["Li", "2a", 0, 0.2395, 0], ["H", "2a", 0.0072, 0.392, 0.6063], ["H", "2a", 0.4996, 0.2269, 0.5605], ["H", "2a", 0.9039, 0.1485, 0.3317], ["Se", "2a", 0.33, 0.1008, 0.7752], ["Se", "2a", 0.6149, 0.3935, 0.2282], ["O", "2a", 0.0764, 0.0247, 0.5226], ["O", "2a", 0.171, 0.2724, 0.8038], ["O", "2a", 0.4164, 0.2904, 0.3009], ["O", "2a", 0.5792, 0.2045, 0.7204], ["O", "2a", 0.8094, 0.2291, 0.1973], ["O", "2a", 0.9015, 0.4801, 0.4811]], "relaxed_in": "r²SCAN", "starting_structure": "a measured one, of the deuterated compound, from the Crystallography Open Database"}, "values": {"conductivity_W_per_m_K": null}, "ground_state": {"method": "r²SCAN", "program": "dft", "energy_above_hull_meV_per_atom": 0, "magnetic_order": "none"}, "notes_on_the_results": {"notes": ["The conductivity isn't settled, since the calculation gives its phonons a mean width of 8.9% of their frequencies, which is too wide for the method, whose limit is 8%. That width may be the method's error, since the crystal has stiff bonds, with phonons up to 3266 cm⁻¹, and where such bonds swing, as in a molecular ion, this method can overstate four-phonon scattering. Without four-phonon scattering, whose calculated rates are unsure once they are so high, the mean width would be 4.1%. The fitted force constants give no imaginary phonon.", "The solution itself came to 1.63 W/(m K), as a mean over directions. That and the figures below may be far off, and count as no values. In our tests, crystals that were too anharmonic mostly came out at 0.4 to 0.9 times their measured conductivities, but CuI at 4 times. The force constants were fitted to the forces in 142 randomly displaced supercells, with Born charges found by perturbation theory with r²SCAN.", "By direction, the solution came to 1.65 W/(m K) along a, 1.27 along b and 1.82 along c, and its principal values are 1.27, 1.64 and 1.98. The lowest lies along b.", "The heat capacity is 2.35 MJ/(m³ K). In displacements as large as classical thermal motion's, the cubic forces are 18% of the harmonic ones. The strongest bonds set that figure, which says little of a loosely held atom. Over all the modes, most of which carry little heat, the phonons' widths are on average 8.9% of their frequencies, and would be 4.1% without four-phonon scattering. Four-phonon collisions make 21% of the scattering of those that carry the heat.", "Half of the heat is carried by phonons below 44 cm⁻¹, and nine tenths below 97, in a spectrum that reaches 3266 and whose widest gap runs from 1329 to 2461. Half is carried by free paths of over 12 nm, in modes that hold 0.65% of the heat capacity. Half is carried by phonons that are faster than 2.4 km/s, and half by those that live longer than 4.8 ps. These medians follow whichever modes still carry the heat, so more scattering can raise them.", "By frequency, 43% of the heat is carried below 40 cm⁻¹, and from there, in steps of 20 cm⁻¹, the shares are 31, 12, 4, 1, 1, 1, 1 and 1%, with 4% above 200. By branch, counted from the lowest at each wavevector, the first 6 carry 25, 34, 23, 3, 2 and 1%, and the other 66 together 12%.", "These are the 8 modes with the largest shares of the heat on this mesh of 245 wavevectors, each with its number of equivalent wavevectors, its frequency, speed and lifetime, and their joint share: branch 3 at q = (0, 0, 1/7), ×2, 34 cm⁻¹, 4.1 km/s, 13 ps, 4.3%; branch 2 at q = (0, 1/5, 0), ×2, 26 cm⁻¹, 3.0 km/s, 18 ps, 3.6%; branch 1 at q = (1/7, 0, −1/7), ×2, 22 cm⁻¹, 2.5 km/s, 21 ps, 3.0%; branch 2 at q = (0, 0, 1/7), ×2, 24 cm⁻¹, 3.0 km/s, 16 ps, 3.0%; branch 3 at q = (0, 1/5, 1/7), ×4, 51 cm⁻¹, 4.0 km/s, 4.8 ps, 2.8%; branch 3 at q = (1/7, 0, −1/7), ×2, 38 cm⁻¹, 3.9 km/s, 7.8 ps, 2.8%; branch 3 at q = (1/7, 1/5, −1/7), ×4, 47 cm⁻¹, 3.6 km/s, 5.0 ps, 2.4%; branch 2 at q = (1/7, 0, −1/7), ×2, 23 cm⁻¹, 2.6 km/s, 15 ps, 2.4%. The modes nearest Γ also stand for the longer waves that the mesh misses, so their shares, and those of the lowest frequencies, depend on the mesh. The four-phonon rates are sampled at random, so the lifetime and share of a mode that is scattered mostly that way can be far off.", "It would be 23% higher without four-phonon scattering, the same with one isotope of each element, and the same by relaxation times. Tunnelling between modes gives 33% of it, or 0.54 W/(m K), which is left out of the shares of the heat above. Our own correction for the longest sound waves, which phono3py's mesh samples poorly, gives 13% of the conductivity. In grains of 100 nm, whose walls scatter every phonon, it is 1.44 W/(m K), or 88% as much. That includes 0.54 W/(m K) of tunnelling, which was calculated again with the walls' scattering added to the modes' widths. Of the heat in those grains, tunnelling aside, half is carried below 48 cm⁻¹ and nine tenths below 122, and the lowest three branches carry 78%. With tunnelling, the conductivity within such a grain is 1.45 W/(m K) along a, 1.12 along b and 1.60 along c. Tunnelling isn't calculated again for the mean values without four-phonon scattering and with one isotope of each element, but is held at 0.54 W/(m K).", "By the fitted force constants, the lowest optical mode at Γ is 61 cm⁻¹, with 56% of its kinetic energy on Se (31% on Se1 and 25% on Se2) and 41% on O (14% on O2 and 11% on O5); and the lowest mode of the waves that double the cell, at q = (0, 1/2, 0), is 41 cm⁻¹, moving the atoms mostly along a, with 59% of its kinetic energy on Se (46% on Se1 and 13% on Se2) and 37% on O (11% on O4 and 10% on O2). A mode can be low because its atoms are heavy, so these shares needn't show which atom is held most loosely.", "At 300 K its phonons are strongly damped. Heat then also shifts their frequencies, which is left out, and can change the value by a third or more. The widths and the four-phonon share may be too high, and the conductivity too low, since the crystal has stiff bonds, with phonons up to 3266 cm⁻¹, and where such bonds swing, as in a molecular ion, this method can overstate four-phonon scattering. Hydrogen's zero-point motion is large, and its effect on the force constants is left out. In our test, r²SCAN gave LiH 1.5 times its measured conductivity, and NaH 3 times a pressed pellet's.", "A separate calculation of its harmonic spectrum, by frozen waves, found no imaginary mode at its own wavevectors."]}, "run_times": {"this_property": ["Drawing of randomly displaced supercells: 4 s on 4 vCPUs (Intel Xeon).", "r²SCAN single point, 134 runs: from 5 s (120 atoms, 2 k-points) to 31 s (120 atoms, 6 k-points) on 16 vCPUs, summing to 32 min.", "r²SCAN single point, 12 runs: from 14 s to 21 s (both of those: 72 atoms, 4 k-points) on 4 vCPUs (Intel Xeon), summing to 3.4 min.", "r²SCAN DFPT permittivity and Born charges with their ground state (24 atoms, 40 k-points, further k-points of its own for the field's response): 16 s on 16 vCPUs (AMD EPYC).", "phono3py and FourPhonon, phonon Boltzmann transport with three-phonon scattering and randomly sampled four-phonon processes, after a fit of force constants to given forces (24 atoms, 245 three-phonon q-points): 18 min on 16 vCPUs (Intel Xeon).", "Together these used 14 vCPU-hours."]}}